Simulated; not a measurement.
{"formula": "SrFeBP2O8(OH)2", "space_group": "C2/c", "property": "refractive index and optical absorption", "method": {"name": "r²SCAN+U by independent particles, moved to HSE06's gap, without excitons, local fields, phonons or spin–orbit coupling", "program": "dft", "known_error": "We have no test on magnets, and in our tests on 54 other crystals with direct gaps over 1.2 eV, it missed the refractive index measured below the gap by 3% on average."}, "notes": ["In a magnet one shift for all transitions is crude, and those within an ion's own shell, which colour many such crystals, are missing.", "The onsets share the error of HSE06's gap. In our tests on 44 magnetic insulators of 3d metals, HSE06 missed the measured gap, mostly an edge of absorption, by 0.7 eV on average, and was usually too wide.", "Coordinates of k are in the reciprocal axes of the conventional cell.", "The remaining notes are on the crystal's structure and ground state.", "In our tests on oxides, the gap in r²SCAN with a U missed measured ones by 0.5 eV on average, and was about as often too wide as too narrow.", "r²SCAN+U can choose the wrong magnetic order, or give one to a crystal that really has none."], "values": {"refractive_index_at_long_wavelengths": 1.7, "electronic_permittivity": 2.9, "refractive_index_at_589_nm": 1.73, "refractive_index_at_589_nm_by_polarisation": {"at 39° from a": 1.7, "at 12° from c": 1.74, "along b": 1.75}, "birefringence_at_long_wavelengths": 0.038, "birefringence_at_589_nm": 0.046, "abbe_number": 32, "onset_of_direct_absorption_at_1_per_μm_eV": 3.99, "onset_above_band_gap_eV": 0.06, "onset_of_direct_absorption_at_10_per_μm_eV": 4.13, "direct_absorption_at_589_nm_per_μm": 0, "efficiency_of_an_ideal_solar_cell_0.5_μm_thick_by_direct_absorption_percent": 0.0}, "structure": {"cell": {"a": 10.43, "b": 8.331, "c": 9.336, "beta": 117.18}, "sites": [["Sr", "4e", 0, 0.1505, 0.25], ["Fe", "4c", 0.25, 0.25, 0], ["H", "8f", 0.0208, 0.305, 0.5911], ["B", "4e", 0, 0.5363, 0.25], ["P", "8f", 0.2187, 0.0641, 0.6787], ["O", "8f", 0.0552, 0.3648, 0.8953], ["O", "8f", 0.1136, 0.4246, 0.2582], ["O", "8f", 0.1431, 0.1911, 0.5538], ["O", "8f", 0.1744, 0.1093, 0.1164], ["O", "8f", 0.1848, 0.083, 0.8221]], "relaxed_in": "r²SCAN+U (U = 2.5 eV on Fe)", "starting_structure": "a calculated one from the Materials Project"}, "ground_state": {"method": "r²SCAN+U", "program": "dft", "energy_above_hull_meV_per_atom": 0, "magnetic_order": "antiferromagnetic"}, "notes_on_the_results": {"notes": ["Every transition is moved up by 1.10 eV, which makes the least direct gap 3.93 eV, as in HSE06. That is also its band gap.", "The transition across r²SCAN+U's least direct gap, at a point near k = (0.71, 0.26, −0.59), is forbidden or nearly so: its Kane energy 2|p|²/m is under 0.01 eV. No transition at that point up to 3.0 eV higher has a mean Kane energy of 1 eV.", "The polarisations' onsets lie close together: their spread, from where one reaches 1 per μm to where all do, is 0.05 eV.", "Up to 11 eV, the mean ε₂, smoothed, has peaks of 1.3 at 4.3 eV, 1.3 at 5.4 eV and 0.42 at 8.4 eV.", "The remaining notes are on the crystal's structure and ground state.", "The crystal's relaxation began in space group P-1 with 34 atoms in the primitive cell, and ended within 0.03 Å of the higher symmetry of space group C2/c."]}, "run_times": {"this_property": ["HSE06 single point with band energies (34 atoms, 18 k-points, bands at 9 k-points, spin-polarised): 1.8 min on 16 vCPUs (AMD EPYC).", "r²SCAN+U single point with independent-particle optics, 2 runs (34 atoms, 120 k-points, spin-polarised): 2.2 min (1 k-point for the optics, 69 empty bands) and 54 min (106 empty bands) on 16 vCPUs (AMD EPYC).", "Together these used 16 vCPU-hours."]}}